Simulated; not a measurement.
{"fragment": "Al(N(CH3)2)3", "formula": "AlC6H18N3", "covered_by": "(EtCp)*, 3 in the cell, or 1.9 a nm²", "abbreviations": {"EtCp": "ethylcyclopentadienyl, C7H9"}, "face": "RuAl(100)", "about": "Part of a network of reactions for the thermal atomic layer deposition of RuAl on itself. The slab was cut from the crystal at rev-vdW-DF2's lattice (a = 2.993 Å), and is 8.8 Å thick, with its lowest 57% of atoms held and Al outermost. In rev-vdW-DF2 it had the lowest surface energy of 8 endings of 5 low-index faces that aren't polar, each in its smallest cell, at chemical potentials midway between those of the film's equilibria with its two neighbouring solids. In rev-vdW-DF2's tests of this slab with Cl, CO and an adatom, a finer k-mesh than the energies' moved an energy of adsorption by up to 0.02 eV (0.9%), a wider cell (where the site was the same) by 0.02 eV (0.9%), and more held layers by 0.02 eV (1.2%), where the percentages are of those energies' mean size.", "method": "Plane-wave PAW DFT in our DFT code. rev-vdW-DF2 made the structures and vibrations, from starts that learned potentials proposed, and r²SCAN+rVV10, optB88-vdW and RPBE are single points on those structures. optB88-vdW is close kin to rev-vdW-DF2, so their agreement shows little. RPBE has no dispersion, so it binds large fragments too weakly, to the slab and to each other. A star marks what is adsorbed. Energies are electronic, with no zero-point energy unless they say so. PET-MAD ran with D3 dispersion. The slab is Al72Ru54, with its lowest 72 atoms held, in a cell of 1.61 nm² by 30 Å, with a dipole correction. Its k-mesh is 2×2 shifted for structures and 3×3 for energies, which are extrapolated from a Gaussian smearing of 0.2 eV. Each energy had a search for lower electronic states. rev-vdW-DF2's also tested for a magnet, and the other methods have spin only where it found one. In a bond or a structure the slab's atoms are marked (s) and the layer's (l), and z is from the slab's highest atom under the layer alone. Atoms count as bonded within 1.22 times the sum of their covalent radii plus 0.1 Å, and hollows of different stacking aren't told apart. Wavenumbers are with the slab held still, so by the reduced mass the stretch of a bond to one of its atoms is too low, by up to about half where that atom is much the lighter. The layer is held still too, so the stretch of a heavy atom's bond to one of its light atoms can be several times too low. The layer's copies are spectators, and whatever the equation names is added to them. Every structure has that same count, which stay whole on the slab but are arranged anew, and its energy is taken against the layer alone, as its own search arranged it, which needn't be the lowest way. What is added can squeeze the spectators into the rest of a small cell, which can cost more than on a wide face at this coverage. Only a metal atom that is added, bare or in a complex, may bond to spectators, and not if one of its ligands is their like. Any other bond to one counts as another species, and so as another step. Whether such a layer would form, or last at a process's temperature, isn't tested here.", "the_layer_alone_in_rev-vdW-DF2": {"copies_by_their_bonds": {"C to 1 Al": 3}}, "known_errors": ["Against 9 binding energies of H, O and small molecules on Ru, Rh and Ir, derived from measurements, the mean absolute error was 0.33 eV (29% of the mean size) in rev-vdW-DF2, 0.49 (43%) in r²SCAN+rVV10, 0.33 (29%) in optB88-vdW and 0.29 (25%) in RPBE. In rev-vdW-DF2, all of them were too strong. RPBE's error is mostly that of NH₃ and two alkanes, which it binds too weakly or not at all. In rev-vdW-DF2, 7 differences between them of over 0.2 eV (0.61 on average) were 25% off, and 100% had the right sign. So rev-vdW-DF2 missed our pass mark (0.2 eV and 25%, with differences under 50% off and 85% right in sign). Trends between faces are barely tested. No measured case had a halogen, a precursor or a large ligand, or was on Mo or a compound.", "In all 26 whole reactions that were checked against tabulated enthalpies (of metal halides, carbonyls and RuO₄), all four methods put the way from the gaseous precursor to the film too far uphill, by a mean 1.6 to 1.9 eV a molecule (47% to 57% of the mean size). Their spread doesn't show this error, and how it's shared among the steps is unknown.", "That check is of clean faces. Among spectators only two values were checked, water's binding among O on Ru and CO's barrier to burning among O on Rh (with 0.44 of a layer, against the measured 0.5), and the mean absolute error was 0.18 eV (20% of the mean size) in rev-vdW-DF2, 0.33 (37%) in r²SCAN+rVV10, 0.18 (21%) in optB88-vdW and 0.27 (30%) in RPBE. These are too few for a pass.", "A lower arrangement may exist. A fragment that is no step's reactant has seldom had such a start.", "Of 161 random states and tops on covered faces, a search twice as long from another seed found one lower by over 0.1 eV for 29 (18%), by 1.12 eV at most, and only a higher one for 25. It found one for 1 of the 2 that had none.", "In 14 random cases with no spin in the narrower cells, VASP's r²SCAN+rVV10 gave the saddles' heights over their two ends within 0.008 eV of this program's on average (1.0% of their mean size), and 0.04 eV at worst."], "search": "The learned potential PET-MAD relaxed 56 starts, and then 32 changes to the lowest. The starts brought the free molecule down onto the layer or into a hole in it, or took its poses from the clean face, so a lower form may lie behind a barrier. Another learned potential relaxed the lowest again. DFT relaxed 7 of the proposed structures. The given state is from one that was taken from the path of a step.", "reaction": "Al(N(CH3)2)3(g) → Al(N(CH3)2)3*", "its_energy_eV": {"covered": {"rev-vdW-DF2": -2.21, "r²SCAN+rVV10": -2.33, "optB88-vdW": -2.45, "RPBE": 0.86, "range": "3.31 eV, 169% of their mean size (0.24 eV without RPBE)", "signs": "differ, but only by RPBE's"}, "clean": {"rev-vdW-DF2": -2.96, "r²SCAN+rVV10": -3.12, "optB88-vdW": -3.05, "RPBE": -1.15}}, "rise_from_the_clean_face_eV": {"rev-vdW-DF2": 0.75, "r²SCAN+rVV10": 0.79, "optB88-vdW": 0.6, "RPBE": 2.01, "range": "1.41 eV, 136% of their mean size (0.19 eV without RPBE)", "signs": "agree"}, "entrance": {"about": "A rough estimate of what it costs to get through the layer. PET-MAD pressed the molecule through the layer onto the slab and lifted it off in several ways, and DFT relaxed only the highest point of the lowest one or two, with the height of its centre held and springs that keep its bonds from stretching far, which can raise it. A point whose layer then moved by over 0.8 Å is passed over, so the easiest way in may be lower. It lay 6.1 Å from the slab. That is no saddle, it includes any rearranging of the layer, and the factor has no entropy. The layer moved by up to 0.8 Å in that relaxation, so a point further in may lie higher.", "above_the_free_molecule_eV": {"rev-vdW-DF2": 0.28, "r²SCAN+rVV10": 0.66, "optB88-vdW": 0.12, "RPBE": 0.9, "range": "0.78 eV, 159% of their mean size (0.54 eV without RPBE)", "signs": "agree"}, "°C": [200, 300, 400], "log10_Boltzmann_factor": {"rev-vdW-DF2": [-3.0, -2.5, -2.1], "r²SCAN+rVV10": [-7.0, -5.8, -4.9], "optB88-vdW": [-1.3, -1.1, -0.9], "RPBE": [-9.6, -8.0, -6.8], "range": [8.3, 6.9, 5.9], "range_without_RPBE": [5.7, 4.7, 4.0]}}, "in_rev-vdW-DF2": {"bonded": "Al to 4 Al and 1 Ru; N to 1 Al (×2)", "bonded_on_the_clean_face": "Al to 4 Al and 1 Ru; N to 1 Al (×2)", "bonds_to_the_slab_Å": {"Al1–Ru(s)": [2.68], "Al1–Al(s)": [2.71, 2.73, 3.04, 3.08], "N6–Al(s)": [2.0], "N15–Al(s)": [2.01]}, "own_bonds_Å": {"Al1–N6": 2.0, "C2–N6": 1.47, "N6–C7": 1.46, "Al1–N15": 1.96, "C11–N15": 1.47, "N15–C16": 1.46, "Al1–N24": 1.84, "C20–N24": 1.44, "N24–C25": 1.46}, "bader_charge_e": -0.49, "bader_charges_e": {"Al1": 2.17, "C2": 0.31, "N6": -1.5, "C7": 0.33, "C11": 0.31, "N15": -1.5, "C16": 0.31, "C20": 0.35, "N24": -1.36, "C25": 0.34}, "work_function_eV": {"the_layer_alone": 3.45, "with_it": 3.41}, "to_the_nearest_spectators_Å": ["H5–H(l) 1.80", "H14–H(l) 1.92", "H21–H(l) 2.09"], "structure_Å": "Al1 0.00 0.00 1.72; C2 1.69 -2.01 2.57; H3 2.15 -3.00 2.40; H4 1.69 -1.80 3.65; H5 2.33 -1.27 2.07; N6 0.34 -1.95 2.01; C7 -0.43 -2.95 2.76; H8 0.13 -3.90 2.75; H9 -1.40 -3.15 2.28; H10 -0.60 -2.65 3.81; C11 -2.28 1.57 2.61; H12 -3.37 1.76 2.48; H13 -2.06 1.62 3.69; H14 -1.74 2.38 2.10; N15 -1.92 0.28 2.03; C16 -2.70 -0.74 2.73; H17 -2.61 -1.71 2.22; H18 -2.38 -0.87 3.79; H19 -3.76 -0.45 2.73; C20 2.23 1.22 3.20; H21 2.38 2.12 3.83; H22 2.88 0.42 3.64; H23 2.63 1.46 2.20; N24 0.84 0.84 3.13; C25 0.35 0.56 4.47; H26 0.98 -0.20 4.99; H27 0.37 1.47 5.11; H28 -0.68 0.18 4.46; Ru(s) 0.18 0.16 -0.95; Al(s) 0.25 -2.12 0.02; Al(s) 0.24 2.41 -0.11; Al(s) 2.44 0.22 -0.15; Al(s) -2.11 0.22 0.03; H(l) 4.05 -1.48 2.55; H(l) -0.42 3.58 2.79; H(l) 2.33 3.77 2.55"}, "run_times": ["a search for a fragment's layers with the learned potential PET-MAD (302 atoms): 15,722 s on 16 vCPUs (Intel Xeon).", "anneals by molecular dynamics, and relaxations with a learned potential, and not DFT (174 atoms): 101 s on one shared H100.", "relaxations with a learned potential, and not DFT, 2 runs (174 to 202 atoms): 1 to 2 s each on one shared H100.", "rev-vdW-DF2 relaxation of a slab in our DFT code, 12 runs (174 to 202 atoms): 283 to 1,368 s each on 16 vCPUs (AMD EPYC, Intel Xeon).", "rev-vdW-DF2 single point on a slab in our DFT code, with a search for lower electronic states, 3 runs (174 atoms): 53 to 682 s each on 16 vCPUs (AMD EPYC, Intel Xeon).", "a search for a fragment's poses with the learned potential PET-MAD (154 atoms): 1,726 s on 16 vCPUs (AMD EPYC).", "a search for a fragment's poses among spectators with the learned potential PET-MAD (202 atoms): 3,802 s on 16 vCPUs (Intel Xeon).", "r²SCAN+rVV10 single point on a slab in our DFT code, with a search for lower electronic states, 2 runs (174 atoms): 469 to 1,075 s each on 16 vCPUs (AMD EPYC, Intel Xeon).", "optB88-vdW single point on a slab in our DFT code, with a search for lower electronic states, 2 runs (174 atoms): 160 to 219 s each on 16 vCPUs (AMD EPYC, Intel Xeon).", "RPBE single point on a slab in our DFT code, with a search for lower electronic states, 2 runs (174 atoms): 89 to 151 s each on 16 vCPUs (AMD EPYC, Intel Xeon).", "rev-vdW-DF2 single point on a slab in our DFT code, with a search for lower electronic states, 3 runs (174 to 202 atoms): 201 to 240 s each on 32 vCPUs (AMD EPYC).", "rev-vdW-DF2 force constants of an adsorbate by finite differences in our DFT code, 5 runs (202 atoms): 990 to 3,018 s each on 16 vCPUs (AMD EPYC, Intel Xeon).", "r²SCAN+rVV10 single point on a slab in our DFT code, with a search for lower electronic states, 2 runs (202 atoms): 152 to 194 s each on 32 vCPUs (AMD EPYC).", "optB88-vdW single point on a slab in our DFT code, with a search for lower electronic states, 2 runs (202 atoms): 85 to 140 s each on 32 vCPUs (Intel Xeon).", "RPBE single point on a slab in our DFT code, with a search for lower electronic states, 2 runs (202 atoms): 58 to 65 s each on 32 vCPUs (AMD EPYC).", "rev-vdW-DF2 relaxation with a molecule's height held in our DFT code, with the learned potential PET-MAD choosing the steps, 2 runs (202 atoms): 323 to 408 s each on 16 vCPUs (AMD EPYC, Intel Xeon).", "a run of our DFT code that needed more memory (174 atoms): 507 s on 16 vCPUs (Intel Xeon)."]}